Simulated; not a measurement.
{"formula": "Pd5Pt6Zn", "space_group": "Immm", "property": "electric field gradients and quadrupole couplings", "method": {"name": "r²SCAN", "program": "our DFT code", "known_error": "These runs use's own PAW data, which differ from the ground state's."}, "notes": ["The gradients are for atoms at rest. Vzz is the tensor's principal value of largest size. A coupling is the size of eQVzz/h, for the isotope's tabulated quadrupole moment Q (Stone, IAEA, INDC(NDS)-0833, 2021). A site's number counts its element's sites in the structure's order.", "Spin–orbit coupling is left out, which can move the gradients at and beside Pt. In our tests it moved some heavy elements' by next to nothing, and Bi's in Bi₂Se₃ by over half."], "caution": "Some of these results are doubtful; see the notes after them.", "structure": {"cell": {"a": 3.879, "b": 7.895, "c": 11.704}, "sites": [["Pd", "2a", 0, 0, 0], ["Pd", "4i", 0, 0, 0.3384], ["Pd", "4j", 0.5, 0, 0.1665], ["Pt", "4h", 0, 0.2478, 0.5], ["Pt", "8l", 0, 0.2514, 0.1659], ["Zn", "2d", 0.5, 0, 0.5]], "relaxed_in": "r²SCAN", "starting_structure": "a calculated one from the Alexandria database"}, "values": {"sites": {"Pd1": {"Vzz_1e21_V_per_m2": -2.31, "asymmetry": 0.4, "isotope": "105Pd", "quadrupole_coupling_size_MHz": 36.9, "highest_NQR_line_MHz": 10.8}, "Pd2": {"Vzz_1e21_V_per_m2": -1.07, "asymmetry": 0.19, "isotope": "105Pd", "quadrupole_coupling_size_MHz": 17.1, "highest_NQR_line_MHz": 5.09}, "Pd3": {"Vzz_1e21_V_per_m2": 2.4, "asymmetry": 0.36, "isotope": "105Pd", "quadrupole_coupling_size_MHz": 38.3, "highest_NQR_line_MHz": 11.2}, "Pt1": {"Vzz_1e21_V_per_m2": -1.85, "asymmetry": 0.16, "Vzz_axis": "along b"}, "Pt2": {"Vzz_1e21_V_per_m2": 0.51, "asymmetry": 0.32, "Vzz_axis": "at 68° to its shortest bond (to Pt)"}, "Zn": {"Vzz_1e21_V_per_m2": 0.3, "asymmetry": 0.58, "isotope": "67Zn", "quadrupole_coupling_size_MHz": 0.877, "highest_NQR_line_MHz": 0.249}}}, "ground_state": {"method": "r²SCAN", "program": "our DFT code", "energy_above_hull_meV_per_atom": 7, "magnetic_order": "none"}, "notes_on_the_results": {"notes": ["At Pt1, a coarser mesh of k-points changes the gradient by 13%.", "At Pt2, a coarser mesh of k-points changes the gradient by 11%.", "By Löwdin's projections in our DFT code, Pt1's d orbitals hold 9.03 electrons, and dxy + dx²−y² − (dxz + dyz)/2 − dz² is −0.10, with z along the axis of Vzz; Pt2's d orbitals hold 9.01 electrons, and dxy + dx²−y² − (dxz + dyz)/2 − dz² is −0.01, with z along the axis of Vzz. These counts move charge from anions to cations, so they compare only between sites with like neighbours, and to about 0.03 electron. A positive imbalance makes Vzz more positive, but uneven p orbitals, which aren't counted, often outweigh it.", "The gradient at Pd1, Pd2, Pd3, Pt1 and Pt2 is what is left of large parts that cancel. In our repeats of gradients over 0.3 × 10²¹ V/m² that passed our other checks, our DFT code's and VASP's sizes differed by over a quarter at 3 of 36 sites of Pd.", "At Pd1, Pd2, Pd3 and Zn, a coarser mesh of k-points may change the gradient by up to a quarter, or by 0.04 × 10²¹ V/m² where it is small.", "We haven't compared a gradient at Pt1 and Pt2 with measurement, so the known error doesn't cover it."]}, "run_times": {"this_property": ["Our DFT code, r²SCAN single point with electric field gradients (12 atoms, 1,080 k-points): 68 s on 4 vCPUs (Intel Xeon).", "Our DFT code, r²SCAN single point with electric field gradients on a coarser k-mesh as a check (12 atoms, 540 k-points): 71 s on 4 vCPUs (Intel Xeon).", "Our DFT code, r²SCAN single point (12 atoms, 540 k-points): 18 s on 16 vCPUs (AMD EPYC).", "Together these used 14 vCPU-minutes."]}}